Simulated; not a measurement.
{"formula": "CdReO4F", "space_group": "C2/m", "property": "orbital make-up of the electronic states", "method": {"name": "r²SCAN, with Löwdin's projections of the states", "program": "our DFT code", "known_error": "In our tests on 61 crystals, our DFT code and VASP agreed within 0.05 eV on a centre and 1 point on a share nine times in ten, but another choice of orbitals often changes a share by 10 to 60% of itself, and typically moves a centre by 0.1 eV, or by 0.3 for an early metal's d and 0.7 for a metal's p."}, "notes": ["Our DFT code projects the states on free atoms' orbitals, made orthogonal by Löwdin's method, and our own script averages over energy, so counts and shares are approximate.", "A shell's centre is the mean energy of the middle 80% of its filled states, over all its element's atoms, and its marks are the means around their 10% and 90% points. Its count includes its share of the bonds, so a formally empty shell has one too.", "What a shell has below the lowest energy that is counted, as in the 2s bands of N, O and F, is left out, so its count can be short.", "In our tests against measurement (in arXiv:1505.05245 and arXiv:2007.11150), r²SCAN put the d states of Zn and Cd 1.6 to 3.2 eV too high.", "Energies are from the valence-band top, and states are counted down to −12 eV, or −17 for Cd 4d. A shell may have gaps between its marks, so its centre is a mean and needn't be a level. Weight in a distant band can pull a mark far out, and the centre too.", "The shares of the highest filled and the lowest empty state are means over any states that are degenerate with them. Those within 0.3 eV can differ, since a flatter band nearby can outweigh that state.", "The rest of the states lies in shells that aren't named, such as most elements' outer s, or in no orbital, as between the atoms. Most metals' empty p shells aren't projected on, so their neighbours' counts and shares take in part of that weight.", "These states are calculated without spin–orbit coupling, which would split Re 5d.", "The remaining notes are on the crystal's structure and ground state.", "The gap in r²SCAN is typically 20 to 30% too narrow, by our tests."], "structure": {"cell": {"a": 8.977, "b": 7.446, "c": 7.389, "beta": 109.11}, "sites": [["Cd", "4i", 0.1815, 0, 0.156], ["Re", "4i", 0.3552, 0, 0.7245], ["O", "4i", 0.2332, 0, 0.4891], ["O", "4i", 0.4508, 0, 0.2704], ["O", "8j", 0.173, 0.3096, 0.1573], ["F", "4i", 0.0632, 0, 0.8494]], "relaxed_in": "r²SCAN", "starting_structure": "a calculated one from the Alexandria database"}, "values": {"filled_shells": {"Cd 4d": {"electrons_per_atom": 9.9, "centre_eV": -5.26, "lower_mark_eV": -6.0, "upper_mark_eV": -3.0}, "Re 5d": {"electrons_per_atom": 3.8, "centre_eV": -4.4, "lower_mark_eV": -5.6, "upper_mark_eV": -3.5}, "O 2p": {"electrons_per_atom": 4.8, "centre_eV": -2.29, "lower_mark_eV": -5.1, "upper_mark_eV": -0.6}, "F 2p": {"electrons_per_atom": 5.8, "centre_eV": -0.94, "lower_mark_eV": -3.4, "upper_mark_eV": -0.2}}, "shares_within_0.3_eV_of_the_valence_band_top_percent": {"F 2p": 63, "O 2p": 27, "Cd 4d": 8, "the rest": 1}, "shares_within_0.3_eV_of_the_conduction_band_bottom_percent": {"Re 5d": 48, "O 2p": 42, "F 2p": 1, "the rest": 9}, "shares_of_the_highest_filled_state_percent": {"F 2p": 61, "O 2p": 30, "Cd 4d": 7, "the rest": 1}, "shares_of_the_lowest_empty_state_percent": {"Re 5d": 47, "O 2p": 37, "F 2p": 2, "the rest": 15}}, "ground_state": {"method": "r²SCAN", "program": "our DFT code", "energy_above_hull_meV_per_atom": 53, "magnetic_order": "none"}, "run_times": {"this_property": ["Our DFT code, r²SCAN single point with density of states (14 atoms, 100 k-points, 800-point k-mesh for the density of states): 30 s on 16 vCPUs (Intel Xeon)."]}}